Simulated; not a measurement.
{"material": "amorphous Al₀.₇Zr₀.₃O₁.₄₁N₀.₁₆ on GaN", "family": "amorphous insulators on GaN and silicon carbide", "design": {"channel": "GaN", "host": "Al", "guest": "Zr", "share": 0.3, "nitrogen": 0.1}, "what": "one periodic stack of amorphous Al₀.₇Zr₀.₃O₁.₄₁N₀.₁₆ and GaN(0001), with two interfaces", "formula": "Al32Ga120Zr14H18N128O73", "method": "Quenched from the melt with the learned potential PET-MAD, and partly relaxed in r²SCAN with the channel's inner planes held. The barriers use this stack's line-up, HSE06 edges for the channel, and dielectric-dependent PBE0 edges for the vibrating glass. The channel is two mirrored halves, whose backs are capped with hydrogen and face each other across a gap.", "check_against_measurements": {"summary": "Barriers for holes were compared with 18 photoemission values from three groups, mostly of simple oxides on GaN. A change of insulator within one group's values was 0.63 eV off, against 1.03 eV for predicting no change, but among the metal oxides alone it was hardly better than predicting no change. Barriers for electrons failed the same check (1.6 eV off, no better than no change), and oxynitrides, the interface's own dipole and the other properties are unchecked.", "properties": {"barrier for holes": {"bar": "missed, with an error in a change of 0.63 eV, where 0.5 was allowed and predicting no change gives 1.03", "least_change_taken_as_resolved": "0.65 eV"}}, "failed": {"barrier for electrons": "an error in a change of 1.63 eV, against a bar of 0.50 and 1.60 for predicting no change"}}, "known_limit": "Against 12 measured cases on GaN and SiC, ten of this method's conduction edges were within about 0.8 eV, as often high as low. MgO's was about 3 eV too low, and that of an oxide of Al and Ti 1.5 eV too high. So a change in the barrier for electrons between insulators was no better than predicting none.", "caveats": ["By our own rule, a cell is partly crystallised if its cations' strongest Bragg peak is over half a perfect crystal's. Glassy ones have 0.15 to 0.4 of it, and some lie between.", "The hybrid's gaps of these glasses can miss those of real films by about 2 eV either way. Silica's is 9.9 eV against a measured 8.9 (Afanas'ev and Stesmans, 2000), and MgO's barriers on GaN are 2.3 eV for holes and 0.1 for electrons, against a measured 1.2 and 2.8 (Supardan and colleagues, 2019)."], "against_photoemission": "This very pair wasn't compared. In the check's Al₂O₃ on GaN, the insulator's conduction edge over the channel's valence edge is 0.13 eV above the median of 3 series of measurements (whose values span 0.8 eV), and the barrier for holes is within 0.1 eV of the median of 2 series of measurements (whose values span 0.8 eV). Nitrogen moves the valence edge, and this design may miss by another amount.", "quench_ps": 13.8, "partly_crystallised": false, "strongest_bragg_peak_of_the_cations": 0.211, "barriers_ev": {"electrons": 2.138, "holes": 0.724}, "r2scan_gap_at_one_k_point_ev": 2.094, "largest_force_left_ev_angstrom": 0.064, "structure_from_learned_potential": {"lattice_angstrom": [[9.567, 5.524, 0.0], [-9.567, 5.524, 0.0], [0.0, 0.0, 45.845]], "sites_fractional": [["Ga", 0.0119, 0.5103, 0.6132], ["Ga", 0.1715, 0.8369, 0.6088], ["Ga", 0.0044, 0.0053, 0.6116], ["Ga", 0.1624, 0.3318, 0.6114], ["Ga", 0.341, 0.6691, 0.6125], ["Ga", 0.3368, 0.1649, 0.6106], ["Ga", 0.5019, 0.4995, 0.6153], ["Ga", 0.667, 0.8323, 0.6111], ["Ga", 0.5041, 0.0017, 0.6134], ["Ga", 0.6658, 0.3339, 0.6143], ["Ga", 0.8388, 0.6713, 0.6095], ["Ga", 0.8356, 0.179, 0.6097], ["N", 0.1753, 0.6714, 0.5977], ["N", 0.339, 0.0009, 0.5969], ["N", 0.1705, 0.1679, 0.5977], ["N", 0.3349, 0.498, 0.5993], ["N", 0.5034, 0.8355, 0.5975], ["N", 0.5014, 0.3361, 0.5983], ["N", 0.668, 0.6665, 0.5982], ["N", 0.8355, 0.0054, 0.5995], ["N", 0.6634, 0.1699, 0.5973], ["N", 0.8384, 0.5014, 0.5996], ["N", 0.003, 0.8384, 0.597], ["N", 0.0021, 0.3422, 0.5965], ["Ga", 0.1677, 0.6662, 0.5552], ["Ga", 0.3351, 0.0006, 0.5549], ["Ga", 0.1675, 0.167, 0.5552], ["Ga", 0.3341, 0.4996, 0.5562], ["Ga", 0.4998, 0.8339, 0.5554], ["Ga", 0.5009, 0.3345, 0.556], ["Ga", 0.6657, 0.6658, 0.5555], ["Ga", 0.8334, 0.0006, 0.5557], ["Ga", 0.665, 0.1671, 0.5554], ["Ga", 0.8338, 0.4987, 0.5561], ["Ga", 0.0003, 0.8342, 0.5546], ["Ga", 0.0005, 0.335, 0.5547], ["N", 0.0, 0.5, 0.5414], ["N", 0.1667, 0.8333, 0.5414], ["N", 0.0, 0.0, 0.5414], ["N", 0.1667, 0.3333, 0.5414], ["N", 0.3333, 0.6667, 0.5414], ["N", 0.3333, 0.1667, 0.5414], ["N", 0.5, 0.5, 0.5414], ["N", 0.6667, 0.8333, 0.5414], ["N", 0.5, 0.0, 0.5414], ["N", 0.6667, 0.3333, 0.5414], ["N", 0.8333, 0.6667, 0.5414], ["N", 0.8333, 0.1667, 0.5414], ["Ga", 0.0, 0.5, 0.4987], ["Ga", 0.1667, 0.8333, 0.4987], ["Ga", 0.0, 0.0, 0.4987], ["Ga", 0.1667, 0.3333, 0.4987], ["Ga", 0.3333, 0.6667, 0.4987], ["Ga", 0.3333, 0.1667, 0.4987], ["Ga", 0.5, 0.5, 0.4987], ["Ga", 0.6667, 0.8333, 0.4987], ["Ga", 0.5, 0.0, 0.4987], ["Ga", 0.6667, 0.3333, 0.4987], ["Ga", 0.8333, 0.6667, 0.4987], ["Ga", 0.8333, 0.1667, 0.4987], ["N", 0.1667, 0.6667, 0.4847], ["N", 0.3333, 1.0, 0.4847], ["N", 0.1667, 0.1667, 0.4847], ["N", 0.3333, 0.5, 0.4847], ["N", 0.5, 0.8333, 0.4847], ["N", 0.5, 0.3333, 0.4847], ["N", 0.6667, 0.6667, 0.4847], ["N", 0.8333, 1.0, 0.4847], ["N", 0.6667, 0.1667, 0.4847], ["N", 0.8333, 0.5, 0.4847], ["N", 0.0, 0.8333, 0.4847], ["N", 1.0, 0.3333, 0.4847], ["Ga", 0.1667, 0.6667, 0.4421], ["Ga", 0.3333, 1.0, 0.4421], ["Ga", 0.1667, 0.1667, 0.4421], ["Ga", 0.3333, 0.5, 0.4421], ["Ga", 0.5, 0.8333, 0.4421], ["Ga", 0.5, 0.3333, 0.4421], ["Ga", 0.6667, 0.6667, 0.4421], ["Ga", 0.8333, 1.0, 0.4421], ["Ga", 0.6667, 0.1667, 0.4421], ["Ga", 0.8333, 0.5, 0.4421], ["Ga", 0.0, 0.8333, 0.4421], ["Ga", 1.0, 0.3333, 0.4421], ["N", 0.0, 0.5, 0.4281], ["N", 0.1667, 0.8333, 0.4281], ["N", 0.0, 0.0, 0.4281], ["N", 0.1667, 0.3333, 0.4281], ["N", 0.3333, 0.6667, 0.4281], ["N", 0.3333, 0.1667, 0.4281], ["N", 0.5, 0.5, 0.4281], ["N", 0.6667, 0.8333, 0.4281], ["N", 0.5, 0.0, 0.4281], ["N", 0.6667, 0.3333, 0.4281], ["N", 0.8333, 0.6667, 0.4281], ["N", 0.8333, 0.1667, 0.4281], ["Ga", 0.0, 0.5, 0.3854], ["Ga", 0.1667, 0.8333, 0.3854], ["Ga", 0.0, 0.0, 0.3854], ["Ga", 0.1667, 0.3333, 0.3854], ["Ga", 0.3333, 0.6667, 0.3854], ["Ga", 0.3333, 0.1667, 0.3854], ["Ga", 0.5, 0.5, 0.3854], ["Ga", 0.6667, 0.8333, 0.3854], ["Ga", 0.5, 0.0, 0.3854], ["Ga", 0.6667, 0.3333, 0.3854], ["Ga", 0.8333, 0.6667, 0.3854], ["Ga", 0.8333, 0.1667, 0.3854], ["N", 0.1667, 0.6667, 0.3714], ["N", 0.3333, 1.0, 0.3714], ["N", 0.1667, 0.1667, 0.3714], ["N", 0.3333, 0.5, 0.3714], ["N", 0.5, 0.8333, 0.3714], ["N", 0.5, 0.3333, 0.3714], ["N", 0.6667, 0.6667, 0.3714], ["N", 0.8333, 1.0, 0.3714], ["N", 0.6667, 0.1667, 0.3714], ["N", 0.8333, 0.5, 0.3714], ["N", 0.0, 0.8333, 0.3714], ["N", 1.0, 0.3333, 0.3714], ["H", 0.3333, 1.0, 0.3492], ["H", 0.1667, 0.1667, 0.3492], ["H", 0.3333, 0.5, 0.3492], ["H", 0.5, 0.8333, 0.3492], ["H", 0.6667, 0.6667, 0.3492], ["H", 0.6667, 0.1667, 0.3492], ["H", 0.8333, 0.5, 0.3492], ["H", 0.0, 0.8333, 0.3492], ["H", 1.0, 0.3333, 0.3492], ["Ga", 0.0041, 0.5044, 0.0068], ["Ga", 0.1706, 0.833, 0.0005], ["Ga", 0.0073, 0.0003, 0.0014], ["Ga", 0.1726, 0.3373, 0.0004], ["Ga", 0.3379, 0.6708, 0.0001], ["Ga", 0.3388, 0.1664, 0.0002], ["Ga", 0.502, 0.5054, 0.0001], ["Ga", 0.6734, 0.8404, 0.9984], ["Ga", 0.5091, 0.0041, 0.9988], ["Ga", 0.6657, 0.3348, 0.9988], ["Ga", 0.8354, 0.6715, 0.9978], ["Ga", 0.843, 0.1704, 0.9999], ["N", 0.1706, 0.6682, 0.0153], ["N", 0.3418, 0.0013, 0.0143], ["N", 0.1725, 0.1698, 0.0135], ["N", 0.3353, 0.5016, 0.015], ["N", 0.5071, 0.8389, 0.0132], ["N", 0.5015, 0.3364, 0.014], ["N", 0.6683, 0.672, 0.0138], ["N", 0.8411, 0.0042, 0.0143], ["N", 0.6758, 0.1733, 0.0132], ["N", 0.834, 0.5019, 0.0126], ["N", 0.0018, 0.8316, 0.015], ["N", 0.0054, 0.3372, 0.0143], ["Ga", 0.1689, 0.6687, 0.0577], ["Ga", 0.335, 0.0003, 0.0565], ["Ga", 0.1677, 0.1669, 0.0565], ["Ga", 0.3341, 0.5003, 0.0568], ["Ga", 0.5018, 0.8347, 0.056], ["Ga", 0.4997, 0.3338, 0.0564], ["Ga", 0.6668, 0.6679, 0.0561], ["Ga", 0.8338, 0.9997, 0.0566], ["Ga", 0.6675, 0.1675, 0.056], ["Ga", 0.8314, 0.5005, 0.0567], ["Ga", 0.9998, 0.8325, 0.0567], ["Ga", 0.0005, 0.3322, 0.0575], ["N", 0.0, 0.5, 0.0706], ["N", 0.1667, 0.8333, 0.0706], ["N", 0.0, 0.0, 0.0706], ["N", 0.1667, 0.3333, 0.0706], ["N", 0.3333, 0.6667, 0.0706], ["N", 0.3333, 0.1667, 0.0706], ["N", 0.5, 0.5, 0.0706], ["N", 0.6667, 0.8333, 0.0706], ["N", 0.5, 0.0, 0.0706], ["N", 0.6667, 0.3333, 0.0706], ["N", 0.8333, 0.6667, 0.0706], ["N", 0.8333, 0.1667, 0.0706], ["Ga", 0.0, 0.5, 0.1133], ["Ga", 0.1667, 0.8333, 0.1133], ["Ga", 0.0, 0.0, 0.1133], ["Ga", 0.1667, 0.3333, 0.1133], ["Ga", 0.3333, 0.6667, 0.1133], ["Ga", 0.3333, 0.1667, 0.1133], ["Ga", 0.5, 0.5, 0.1133], ["Ga", 0.6667, 0.8333, 0.1133], ["Ga", 0.5, 0.0, 0.1133], ["Ga", 0.6667, 0.3333, 0.1133], ["Ga", 0.8333, 0.6667, 0.1133], ["Ga", 0.8333, 0.1667, 0.1133], ["N", 0.1667, 0.6667, 0.1273], ["N", 0.3333, 1.0, 0.1273], ["N", 0.1667, 0.1667, 0.1273], ["N", 0.3333, 0.5, 0.1273], ["N", 0.5, 0.8333, 0.1273], ["N", 0.5, 0.3333, 0.1273], ["N", 0.6667, 0.6667, 0.1273], ["N", 0.8333, 1.0, 0.1273], ["N", 0.6667, 0.1667, 0.1273], ["N", 0.8333, 0.5, 0.1273], ["N", 0.0, 0.8333, 0.1273], ["N", 1.0, 0.3333, 0.1273], ["Ga", 0.1667, 0.6667, 0.17], ["Ga", 0.3333, 1.0, 0.17], ["Ga", 0.1667, 0.1667, 0.17], ["Ga", 0.3333, 0.5, 0.17], ["Ga", 0.5, 0.8333, 0.17], ["Ga", 0.5, 0.3333, 0.17], ["Ga", 0.6667, 0.6667, 0.17], ["Ga", 0.8333, 1.0, 0.17], ["Ga", 0.6667, 0.1667, 0.17], ["Ga", 0.8333, 0.5, 0.17], ["Ga", 0.0, 0.8333, 0.17], ["Ga", 1.0, 0.3333, 0.17], ["N", 0.0, 0.5, 0.1839], ["N", 0.1667, 0.8333, 0.1839], ["N", 0.0, 0.0, 0.1839], ["N", 0.1667, 0.3333, 0.1839], ["N", 0.3333, 0.6667, 0.1839], ["N", 0.3333, 0.1667, 0.1839], ["N", 0.5, 0.5, 0.1839], ["N", 0.6667, 0.8333, 0.1839], ["N", 0.5, 0.0, 0.1839], ["N", 0.6667, 0.3333, 0.1839], ["N", 0.8333, 0.6667, 0.1839], ["N", 0.8333, 0.1667, 0.1839], ["Ga", 0.0, 0.5, 0.2266], ["Ga", 0.1667, 0.8333, 0.2266], ["Ga", 0.0, 0.0, 0.2266], ["Ga", 0.1667, 0.3333, 0.2266], ["Ga", 0.3333, 0.6667, 0.2266], ["Ga", 0.3333, 0.1667, 0.2266], ["Ga", 0.5, 0.5, 0.2266], ["Ga", 0.6667, 0.8333, 0.2266], ["Ga", 0.5, 0.0, 0.2266], ["Ga", 0.6667, 0.3333, 0.2266], ["Ga", 0.8333, 0.6667, 0.2266], ["Ga", 0.8333, 0.1667, 0.2266], ["N", 0.1667, 0.6667, 0.2406], ["N", 0.3333, 1.0, 0.2406], ["N", 0.1667, 0.1667, 0.2406], ["N", 0.3333, 0.5, 0.2406], ["N", 0.5, 0.8333, 0.2406], ["N", 0.5, 0.3333, 0.2406], ["N", 0.6667, 0.6667, 0.2406], ["N", 0.8333, 1.0, 0.2406], ["N", 0.6667, 0.1667, 0.2406], ["N", 0.8333, 0.5, 0.2406], ["N", 0.0, 0.8333, 0.2406], ["N", 1.0, 0.3333, 0.2406], ["H", 0.3333, 1.0, 0.2628], ["H", 0.1667, 0.1667, 0.2628], ["H", 0.3333, 0.5, 0.2628], ["H", 0.5, 0.8333, 0.2628], ["H", 0.6667, 0.6667, 0.2628], ["H", 0.6667, 0.1667, 0.2628], ["H", 0.8333, 0.5, 0.2628], ["H", 0.0, 0.8333, 0.2628], ["H", 1.0, 0.3333, 0.2628], ["O", 0.0233, 0.9807, 0.9609], ["Al", 0.8474, 0.3585, 0.896], ["Zr", 0.6953, 0.0096, 0.6715], ["Zr", 0.3699, 0.7566, 0.8458], ["Al", 0.7486, 0.2749, 0.8289], ["O", 0.88, 0.3836, 0.7121], ["O", 0.2738, 0.2019, 0.7505], ["O", 0.6483, 0.9486, 0.9043], ["O", 0.6543, 0.3665, 0.6539], ["O", 0.4673, 0.4233, 0.7181], ["O", 0.4806, 0.5028, 0.9597], ["O", 0.63, 0.6341, 0.9006], ["O", 0.6336, 0.9279, 0.7093], ["Al", 0.6052, 0.0795, 0.8888], ["Al", 0.635, 0.564, 0.729], ["O", 0.9774, 0.453, 0.8664], ["Al", 0.0679, 0.1517, 0.6732], ["O", 0.4676, 0.3753, 0.9081], ["Al", 0.3304, 0.5122, 0.9474], ["Zr", 0.9518, 0.3385, 0.6776], ["N", 0.4795, 0.1317, 0.9046], ["Al", 0.1752, 0.9741, 0.9469], ["N", 0.5261, 0.5129, 0.6574], ["O", 0.1733, 0.3539, 0.9597], ["O", 0.3933, 0.1151, 0.7051], ["O", 0.0808, 0.2649, 0.7437], ["O", 0.0448, 0.1692, 0.9089], ["Al", 0.7131, 0.0473, 0.94], ["O", 0.3117, 0.118, 0.8054], ["N", 0.2566, 0.7646, 0.7054], ["Al", 0.1588, 0.2197, 0.7727], ["Al", 0.9905, 0.5369, 0.8323], ["Al", 0.3653, 0.722, 0.7309], ["O", 0.6243, 0.3302, 0.959], ["O", 0.3618, 0.6645, 0.6526], ["Zr", 0.3341, 0.9552, 0.6758], ["N", 0.5067, 0.9921, 0.655], ["O", 0.6835, 0.6344, 0.8119], ["O", 0.9525, 0.8471, 0.7894], ["Al", 0.1507, 0.5067, 0.8874], ["Al", 0.0097, 0.8356, 0.6659], ["O", 0.1708, 0.8306, 0.9618], ["Al", 0.1213, 0.7851, 0.7276], ["N", 0.8018, 0.6727, 0.9581], ["O", 0.5611, 0.0462, 0.9587], ["O", 0.8758, 0.1743, 0.9597], ["Al", 0.324, 0.9903, 0.8859], ["Zr", 0.8555, 0.6355, 0.7892], ["Al", 0.5018, 0.1623, 0.9437], ["O", 0.6712, 0.7075, 0.7021], ["O", 0.4483, 0.9415, 0.8686], ["O", 0.6537, 0.8264, 0.6522], ["O", 0.7328, 0.4303, 0.9025], ["Zr", 0.0833, 0.3022, 0.8291], ["N", 0.7988, 0.4612, 0.8204], ["O", 0.2196, 0.6811, 0.8737], ["O", 0.1607, 0.8423, 0.6492], ["Zr", 0.185, 0.8985, 0.8024], ["Zr", 0.7104, 0.8308, 0.8827], ["O", 0.0168, 0.4087, 0.9159], ["O", 0.1594, 0.1896, 0.8511], ["Al", 0.8535, 0.8505, 0.9469], ["O", 0.8573, 0.6875, 0.651], ["O", 0.3268, 0.8535, 0.8115], ["O", 0.064, 0.8596, 0.7014], ["O", 0.7758, 0.1462, 0.7543], ["Zr", 0.0483, 0.0314, 0.8835], ["O", 0.0154, 0.9921, 0.6531], ["Al", 0.8463, 0.5032, 0.7286], ["Zr", 0.6084, 0.0246, 0.7745], ["Al", 0.2641, 0.5408, 0.7904], ["Al", 0.617, 0.4534, 0.8229], ["O", 0.7035, 0.9021, 0.796], ["O", 0.5162, 0.7077, 0.8616], ["O", 0.1783, 0.9698, 0.9086], ["O", 0.0583, 0.5321, 0.6535], ["O", 0.0831, 0.2749, 0.6473], ["O", 0.6261, 0.6886, 0.7559], ["Al", 0.2218, 0.6168, 0.6776], ["Zr", 0.6519, 0.5133, 0.9337], ["O", 0.2338, 0.368, 0.7957], ["Zr", 0.2702, 0.4077, 0.722], ["O", 0.4247, 0.6604, 0.8065], ["O", 0.2092, 0.9154, 0.7559], ["O", 0.6867, 0.2376, 0.8654], ["O", 0.8783, 0.8775, 0.9097], ["Al", 0.6933, 0.8315, 0.7295], ["O", 0.273, 0.5635, 0.7526], ["O", 0.239, 0.0128, 0.8555], ["O", 0.3021, 0.5139, 0.9099], ["O", 0.1536, 0.4512, 0.6951], ["O", 0.4817, 0.1114, 0.7599], ["O", 0.3364, 0.1253, 0.9599], ["O", 0.9906, 0.6429, 0.7473], ["O", 0.6025, 0.1541, 0.8084], ["Al", 0.7081, 0.5413, 0.6662], ["O", 0.2379, 0.2539, 0.6897], ["O", 0.1215, 0.5131, 0.8133], ["O", 0.3444, 0.1438, 0.6507], ["O", 0.7228, 0.8955, 0.9585], ["O", 0.5289, 0.371, 0.792], ["O", 0.8861, 0.2422, 0.8255], ["O", 0.2322, 0.45, 0.8591], ["Al", 0.8809, 0.9581, 0.785], ["O", 0.8014, 0.2033, 0.6485], ["Al", 0.4873, 0.2033, 0.7912], ["Al", 0.9056, 0.1388, 0.7331], ["Al", 0.3134, 0.188, 0.8407], ["Zr", 0.4304, 0.4961, 0.8801], ["O", 0.7392, 0.5227, 0.7025], ["Al", 0.332, 0.0876, 0.7415], ["Zr", 0.4391, 0.3003, 0.6798], ["O", 0.0214, 0.1183, 0.7963], ["O", 0.3354, 0.6569, 0.9618], ["O", 0.038, 0.7043, 0.8172], ["O", 0.7535, 0.191, 0.914], ["O", 0.8754, 0.9468, 0.8578], ["O", 0.4071, 0.6277, 0.705], ["Al", 0.024, 0.2723, 0.9355], ["Al", 0.5626, 0.3073, 0.8854], ["N", 0.4846, 0.3495, 0.8522], ["Al", 0.5954, 0.7145, 0.7935], ["Al", 0.5254, 0.6687, 0.6742], ["O", 0.4853, 0.8446, 0.7552], ["N", 0.9147, 0.1379, 0.6931], ["O", 0.856, 0.962, 0.7457], ["O", 0.7339, 0.518, 0.7549]]}, "structure_after_r2scan": {"lattice_angstrom": [[9.567, 5.524, 0.0], [-9.567, 5.524, 0.0], [0.0, 0.0, 45.845]], "sites_fractional": [["Ga", 0.0082, 0.507, 0.6134], ["Ga", 0.167, 0.8344, 0.6089], ["Ga", 0.0006, 0.0028, 0.6115], ["Ga", 0.1572, 0.3284, 0.6115], ["Ga", 0.3362, 0.666, 0.6124], ["Ga", 0.3335, 0.163, 0.6107], ["Ga", 0.4965, 0.4954, 0.6152], ["Ga", 0.6622, 0.8279, 0.6113], ["Ga", 0.4995, 0.9985, 0.6131], ["Ga", 0.663, 0.3313, 0.614], ["Ga", 0.8346, 0.668, 0.6094], ["Ga", 0.8315, 0.1754, 0.6094], ["N", 0.1713, 0.6691, 0.5978], ["N", 0.3346, 0.9984, 0.5969], ["N", 0.1669, 0.1655, 0.5977], ["N", 0.3302, 0.4949, 0.5992], ["N", 0.4996, 0.832, 0.5975], ["N", 0.4984, 0.3334, 0.5983], ["N", 0.6639, 0.663, 0.5981], ["N", 0.8311, 0.0016, 0.5994], ["N", 0.6597, 0.1672, 0.5971], ["N", 0.8358, 0.4994, 0.5993], ["N", 0.9991, 0.8358, 0.5969], ["N", 0.9981, 0.3394, 0.5964], ["Ga", 0.1674, 0.6661, 0.5553], ["Ga", 0.3347, 0.0004, 0.5549], ["Ga", 0.1672, 0.1669, 0.5553], ["Ga", 0.3335, 0.4991, 0.5563], ["Ga", 0.4995, 0.8335, 0.5554], ["Ga", 0.5004, 0.3341, 0.556], ["Ga", 0.6652, 0.6655, 0.5555], ["Ga", 0.8328, 0.0001, 0.5557], ["Ga", 0.6644, 0.1669, 0.5553], ["Ga", 0.8337, 0.4984, 0.5561], ["Ga", 0.9999, 0.8339, 0.5546], ["Ga", 0.0001, 0.3349, 0.5548], ["N", 0.0, 0.5, 0.5414], ["N", 0.1667, 0.8333, 0.5414], ["N", 0.0, 0.0, 0.5414], ["N", 0.1667, 0.3333, 0.5414], ["N", 0.3333, 0.6667, 0.5414], ["N", 0.3333, 0.1667, 0.5414], ["N", 0.5, 0.5, 0.5414], ["N", 0.6667, 0.8333, 0.5414], ["N", 0.5, 0.0, 0.5414], ["N", 0.6667, 0.3333, 0.5414], ["N", 0.8333, 0.6667, 0.5414], ["N", 0.8333, 0.1667, 0.5414], ["Ga", 0.0, 0.5, 0.4987], ["Ga", 0.1667, 0.8333, 0.4987], ["Ga", 0.0, 0.0, 0.4987], ["Ga", 0.1667, 0.3333, 0.4987], ["Ga", 0.3333, 0.6667, 0.4987], ["Ga", 0.3333, 0.1667, 0.4987], ["Ga", 0.5, 0.5, 0.4987], ["Ga", 0.6667, 0.8333, 0.4987], ["Ga", 0.5, 0.0, 0.4987], ["Ga", 0.6667, 0.3333, 0.4987], ["Ga", 0.8333, 0.6667, 0.4987], ["Ga", 0.8333, 0.1667, 0.4987], ["N", 0.1667, 0.6667, 0.4847], ["N", 0.3333, 1.0, 0.4847], ["N", 0.1667, 0.1667, 0.4847], ["N", 0.3333, 0.5, 0.4847], ["N", 0.5, 0.8333, 0.4847], ["N", 0.5, 0.3333, 0.4847], ["N", 0.6667, 0.6667, 0.4847], ["N", 0.8333, 1.0, 0.4847], ["N", 0.6667, 0.1667, 0.4847], ["N", 0.8333, 0.5, 0.4847], ["N", 0.0, 0.8333, 0.4847], ["N", 1.0, 0.3333, 0.4847], ["Ga", 0.1667, 0.6667, 0.4421], ["Ga", 0.3333, 1.0, 0.4421], ["Ga", 0.1667, 0.1667, 0.4421], ["Ga", 0.3333, 0.5, 0.4421], ["Ga", 0.5, 0.8333, 0.4421], ["Ga", 0.5, 0.3333, 0.4421], ["Ga", 0.6667, 0.6667, 0.4421], ["Ga", 0.8333, 1.0, 0.4421], ["Ga", 0.6667, 0.1667, 0.4421], ["Ga", 0.8333, 0.5, 0.4421], ["Ga", 0.0, 0.8333, 0.4421], ["Ga", 1.0, 0.3333, 0.4421], ["N", 0.0, 0.5, 0.4281], ["N", 0.1667, 0.8333, 0.4281], ["N", 0.0, 0.0, 0.4281], ["N", 0.1667, 0.3333, 0.4281], ["N", 0.3333, 0.6667, 0.4281], ["N", 0.3333, 0.1667, 0.4281], ["N", 0.5, 0.5, 0.4281], ["N", 0.6667, 0.8333, 0.4281], ["N", 0.5, 0.0, 0.4281], ["N", 0.6667, 0.3333, 0.4281], ["N", 0.8333, 0.6667, 0.4281], ["N", 0.8333, 0.1667, 0.4281], ["Ga", 0.0, 0.5, 0.3854], ["Ga", 0.1667, 0.8333, 0.3854], ["Ga", 0.0, 0.0, 0.3854], ["Ga", 0.1667, 0.3333, 0.3854], ["Ga", 0.3333, 0.6667, 0.3854], ["Ga", 0.3333, 0.1667, 0.3854], ["Ga", 0.5, 0.5, 0.3854], ["Ga", 0.6667, 0.8333, 0.3854], ["Ga", 0.5, 0.0, 0.3854], ["Ga", 0.6667, 0.3333, 0.3854], ["Ga", 0.8333, 0.6667, 0.3854], ["Ga", 0.8333, 0.1667, 0.3854], ["N", 0.1667, 0.6667, 0.3714], ["N", 0.3333, 1.0, 0.3714], ["N", 0.1667, 0.1667, 0.3714], ["N", 0.3333, 0.5, 0.3714], ["N", 0.5, 0.8333, 0.3714], ["N", 0.5, 0.3333, 0.3714], ["N", 0.6667, 0.6667, 0.3714], ["N", 0.8333, 1.0, 0.3714], ["N", 0.6667, 0.1667, 0.3714], ["N", 0.8333, 0.5, 0.3714], ["N", 0.0, 0.8333, 0.3714], ["N", 1.0, 0.3333, 0.3714], ["H", 0.3333, 1.0, 0.3492], ["H", 0.1667, 0.1667, 0.3492], ["H", 0.3333, 0.5, 0.3492], ["H", 0.5, 0.8333, 0.3492], ["H", 0.6667, 0.6667, 0.3492], ["H", 0.6667, 0.1667, 0.3492], ["H", 0.8333, 0.5, 0.3492], ["H", 0.0, 0.8333, 0.3492], ["H", 1.0, 0.3333, 0.3492], ["Ga", 0.0019, 0.5022, 0.0067], ["Ga", 0.1676, 0.8301, 0.0011], ["Ga", 0.0026, 0.9964, 0.0015], ["Ga", 0.1687, 0.3339, 0.0001], ["Ga", 0.3347, 0.6675, 0.9999], ["Ga", 0.3348, 0.1634, 0.0003], ["Ga", 0.4981, 0.5021, 0.0], ["Ga", 0.6695, 0.8368, 0.9988], ["Ga", 0.5055, 0.0008, 0.9993], ["Ga", 0.6622, 0.3314, 0.9987], ["Ga", 0.8312, 0.6676, 0.9976], ["Ga", 0.8395, 0.167, 0.9995], ["N", 0.1686, 0.6657, 0.0154], ["N", 0.3392, 0.9993, 0.0146], ["N", 0.1686, 0.1666, 0.0134], ["N", 0.3317, 0.4982, 0.0149], ["N", 0.5036, 0.8356, 0.0133], ["N", 0.4984, 0.3337, 0.0139], ["N", 0.6645, 0.6687, 0.0139], ["N", 0.8376, 0.0015, 0.0144], ["N", 0.6731, 0.1705, 0.0133], ["N", 0.8311, 0.4986, 0.0126], ["N", 0.9983, 0.8284, 0.0151], ["N", 0.002, 0.3342, 0.0141], ["Ga", 0.1687, 0.6683, 0.0577], ["Ga", 0.3347, 0.0001, 0.0566], ["Ga", 0.1672, 0.1666, 0.0564], ["Ga", 0.3336, 0.4999, 0.0567], ["Ga", 0.5012, 0.8341, 0.0561], ["Ga", 0.4993, 0.3336, 0.0563], ["Ga", 0.6662, 0.6674, 0.0561], ["Ga", 0.8335, 0.9995, 0.0566], ["Ga", 0.6673, 0.1672, 0.056], ["Ga", 0.8309, 0.5002, 0.0566], ["Ga", 0.9992, 0.8321, 0.0567], ["Ga", 0.0002, 0.3318, 0.0573], ["N", 0.0, 0.5, 0.0706], ["N", 0.1667, 0.8333, 0.0706], ["N", 0.0, 0.0, 0.0706], ["N", 0.1667, 0.3333, 0.0706], ["N", 0.3333, 0.6667, 0.0706], ["N", 0.3333, 0.1667, 0.0706], ["N", 0.5, 0.5, 0.0706], ["N", 0.6667, 0.8333, 0.0706], ["N", 0.5, 0.0, 0.0706], ["N", 0.6667, 0.3333, 0.0706], ["N", 0.8333, 0.6667, 0.0706], ["N", 0.8333, 0.1667, 0.0706], ["Ga", 0.0, 0.5, 0.1133], ["Ga", 0.1667, 0.8333, 0.1133], ["Ga", 0.0, 0.0, 0.1133], ["Ga", 0.1667, 0.3333, 0.1133], ["Ga", 0.3333, 0.6667, 0.1133], ["Ga", 0.3333, 0.1667, 0.1133], ["Ga", 0.5, 0.5, 0.1133], ["Ga", 0.6667, 0.8333, 0.1133], ["Ga", 0.5, 0.0, 0.1133], ["Ga", 0.6667, 0.3333, 0.1133], ["Ga", 0.8333, 0.6667, 0.1133], ["Ga", 0.8333, 0.1667, 0.1133], ["N", 0.1667, 0.6667, 0.1273], ["N", 0.3333, 1.0, 0.1273], ["N", 0.1667, 0.1667, 0.1273], ["N", 0.3333, 0.5, 0.1273], ["N", 0.5, 0.8333, 0.1273], ["N", 0.5, 0.3333, 0.1273], ["N", 0.6667, 0.6667, 0.1273], ["N", 0.8333, 1.0, 0.1273], ["N", 0.6667, 0.1667, 0.1273], ["N", 0.8333, 0.5, 0.1273], ["N", 0.0, 0.8333, 0.1273], ["N", 1.0, 0.3333, 0.1273], ["Ga", 0.1667, 0.6667, 0.17], ["Ga", 0.3333, 1.0, 0.17], ["Ga", 0.1667, 0.1667, 0.17], ["Ga", 0.3333, 0.5, 0.17], ["Ga", 0.5, 0.8333, 0.17], ["Ga", 0.5, 0.3333, 0.17], ["Ga", 0.6667, 0.6667, 0.17], ["Ga", 0.8333, 1.0, 0.17], ["Ga", 0.6667, 0.1667, 0.17], ["Ga", 0.8333, 0.5, 0.17], ["Ga", 0.0, 0.8333, 0.17], ["Ga", 1.0, 0.3333, 0.17], ["N", 0.0, 0.5, 0.1839], ["N", 0.1667, 0.8333, 0.1839], ["N", 0.0, 0.0, 0.1839], ["N", 0.1667, 0.3333, 0.1839], ["N", 0.3333, 0.6667, 0.1839], ["N", 0.3333, 0.1667, 0.1839], ["N", 0.5, 0.5, 0.1839], ["N", 0.6667, 0.8333, 0.1839], ["N", 0.5, 0.0, 0.1839], ["N", 0.6667, 0.3333, 0.1839], ["N", 0.8333, 0.6667, 0.1839], ["N", 0.8333, 0.1667, 0.1839], ["Ga", 0.0, 0.5, 0.2266], ["Ga", 0.1667, 0.8333, 0.2266], ["Ga", 0.0, 0.0, 0.2266], ["Ga", 0.1667, 0.3333, 0.2266], ["Ga", 0.3333, 0.6667, 0.2266], ["Ga", 0.3333, 0.1667, 0.2266], ["Ga", 0.5, 0.5, 0.2266], ["Ga", 0.6667, 0.8333, 0.2266], ["Ga", 0.5, 0.0, 0.2266], ["Ga", 0.6667, 0.3333, 0.2266], ["Ga", 0.8333, 0.6667, 0.2266], ["Ga", 0.8333, 0.1667, 0.2266], ["N", 0.1667, 0.6667, 0.2406], ["N", 0.3333, 1.0, 0.2406], ["N", 0.1667, 0.1667, 0.2406], ["N", 0.3333, 0.5, 0.2406], ["N", 0.5, 0.8333, 0.2406], ["N", 0.5, 0.3333, 0.2406], ["N", 0.6667, 0.6667, 0.2406], ["N", 0.8333, 1.0, 0.2406], ["N", 0.6667, 0.1667, 0.2406], ["N", 0.8333, 0.5, 0.2406], ["N", 0.0, 0.8333, 0.2406], ["N", 1.0, 0.3333, 0.2406], ["H", 0.3333, 1.0, 0.2628], ["H", 0.1667, 0.1667, 0.2628], ["H", 0.3333, 0.5, 0.2628], ["H", 0.5, 0.8333, 0.2628], ["H", 0.6667, 0.6667, 0.2628], ["H", 0.6667, 0.1667, 0.2628], ["H", 0.8333, 0.5, 0.2628], ["H", 0.0, 0.8333, 0.2628], ["H", 1.0, 0.3333, 0.2628], ["O", 0.0131, 0.9715, 0.9611], ["Al", 0.832, 0.3455, 0.8956], ["Zr", 0.6875, 0.0025, 0.671], ["Zr", 0.3573, 0.7484, 0.8457], ["Al", 0.7279, 0.2539, 0.8294], ["O", 0.8463, 0.3642, 0.7107], ["O", 0.2545, 0.1804, 0.7509], ["O", 0.6358, 0.9373, 0.9044], ["O", 0.6526, 0.363, 0.6535], ["O", 0.4493, 0.4142, 0.7188], ["O", 0.4711, 0.4955, 0.9598], ["O", 0.6163, 0.6205, 0.9001], ["O", 0.6266, 0.9382, 0.7089], ["Al", 0.5899, 0.0668, 0.8895], ["Al", 0.6176, 0.5573, 0.7295], ["O", 0.9588, 0.4421, 0.8663], ["Al", 0.0551, 0.1456, 0.6731], ["O", 0.4536, 0.3643, 0.9085], ["Al", 0.3211, 0.5052, 0.9469], ["Zr", 0.9354, 0.3311, 0.6776], ["N", 0.4641, 0.1188, 0.9055], ["Al", 0.1654, 0.9657, 0.9475], ["N", 0.5165, 0.5048, 0.6574], ["O", 0.1648, 0.3473, 0.9594], ["O", 0.3812, 0.1054, 0.7052], ["O", 0.0624, 0.2468, 0.7439], ["O", 0.037, 0.1556, 0.909], ["Al", 0.7033, 0.0379, 0.94], ["O", 0.2886, 0.0907, 0.8062], ["N", 0.2421, 0.7548, 0.7055], ["Al", 0.1395, 0.1993, 0.7727], ["Al", 0.968, 0.516, 0.8313], ["Al", 0.3446, 0.706, 0.7312], ["O", 0.6152, 0.3222, 0.9592], ["O", 0.3519, 0.6558, 0.6524], ["Zr", 0.3269, 0.9473, 0.6756], ["N", 0.4963, 0.9846, 0.6544], ["O", 0.6585, 0.6096, 0.8132], ["O", 0.9287, 0.8261, 0.7888], ["Al", 0.1336, 0.4909, 0.8864], ["Al", 0.9998, 0.8307, 0.6657], ["O", 0.1643, 0.824, 0.9625], ["Al", 0.1006, 0.7688, 0.7265], ["N", 0.7918, 0.6633, 0.958], ["O", 0.553, 0.0386, 0.9592], ["O", 0.8682, 0.1657, 0.9593], ["Al", 0.3089, 0.9772, 0.8873], ["Zr", 0.8284, 0.6137, 0.7889], ["Al", 0.4922, 0.1531, 0.9443], ["O", 0.6376, 0.7006, 0.7047], ["O", 0.4329, 0.9304, 0.8691], ["O", 0.6432, 0.8171, 0.6523], ["O", 0.7172, 0.4175, 0.9024], ["Zr", 0.0615, 0.2801, 0.8288], ["N", 0.7765, 0.4386, 0.8197], ["O", 0.2046, 0.6651, 0.8724], ["O", 0.1527, 0.8398, 0.6492], ["Zr", 0.1601, 0.8739, 0.8001], ["Zr", 0.6957, 0.8165, 0.8825], ["O", 0.0033, 0.3928, 0.915], ["O", 0.1368, 0.1676, 0.8501], ["Al", 0.8432, 0.8416, 0.947], ["O", 0.8479, 0.682, 0.6508], ["O", 0.3047, 0.8328, 0.8104], ["O", 0.0446, 0.8484, 0.7015], ["O", 0.7639, 0.1428, 0.7564], ["Zr", 0.0353, 0.0133, 0.8834], ["O", 0.006, 0.9871, 0.6528], ["Al", 0.8237, 0.489, 0.728], ["Zr", 0.5976, 0.0109, 0.7748], ["Al", 0.243, 0.5213, 0.791], ["Al", 0.5935, 0.428, 0.8228], ["O", 0.6818, 0.8836, 0.7976], ["O", 0.4996, 0.6938, 0.8617], ["O", 0.1618, 0.9516, 0.9098], ["O", 0.0504, 0.5239, 0.6537], ["O", 0.0744, 0.2693, 0.6471], ["O", 0.6121, 0.6715, 0.7583], ["Al", 0.215, 0.6042, 0.6786], ["Zr", 0.6401, 0.5043, 0.9334], ["O", 0.215, 0.3489, 0.7954], ["Zr", 0.2492, 0.3922, 0.7228], ["O", 0.4032, 0.6428, 0.8071], ["O", 0.1899, 0.8965, 0.7549], ["O", 0.6677, 0.2231, 0.8659], ["O", 0.8632, 0.8659, 0.9099], ["Al", 0.6498, 0.8194, 0.7326], ["O", 0.2558, 0.5511, 0.7533], ["O", 0.2204, 0.9998, 0.8579], ["O", 0.29, 0.5046, 0.9095], ["O", 0.1314, 0.4372, 0.6966], ["O", 0.4597, 0.0832, 0.7604], ["O", 0.3268, 0.1177, 0.9604], ["O", 0.9707, 0.6261, 0.746], ["O", 0.5821, 0.1294, 0.809], ["Al", 0.6984, 0.5332, 0.6655], ["O", 0.2245, 0.245, 0.6899], ["O", 0.0953, 0.4866, 0.8126], ["O", 0.3378, 0.1413, 0.6508], ["O", 0.7135, 0.8878, 0.9589], ["O", 0.5056, 0.3426, 0.7921], ["O", 0.863, 0.2172, 0.8275], ["O", 0.2105, 0.4261, 0.8593], ["Al", 0.8582, 0.9384, 0.7853], ["O", 0.7924, 0.1955, 0.6478], ["Al", 0.4637, 0.1751, 0.7918], ["Al", 0.8845, 0.1239, 0.7333], ["Al", 0.2924, 0.1679, 0.8409], ["Zr", 0.414, 0.4814, 0.8797], ["O", 0.7249, 0.5248, 0.7024], ["Al", 0.3148, 0.0694, 0.7411], ["Zr", 0.4257, 0.2929, 0.6808], ["O", 0.0003, 0.0991, 0.7959], ["O", 0.3284, 0.6504, 0.9616], ["O", 0.0147, 0.6811, 0.8154], ["O", 0.7392, 0.1801, 0.9142], ["O", 0.8612, 0.9237, 0.8574], ["O", 0.3779, 0.6116, 0.7036], ["Al", 0.0163, 0.2609, 0.9349], ["Al", 0.5447, 0.2928, 0.8858], ["N", 0.4625, 0.33, 0.8526], ["Al", 0.5748, 0.6945, 0.7952], ["Al", 0.5097, 0.6584, 0.6744], ["O", 0.4919, 0.8237, 0.7522], ["N", 0.9034, 0.1318, 0.6933], ["O", 0.8236, 0.9467, 0.7468], ["O", 0.7103, 0.4969, 0.7546]]}, "definitions": "The barrier for holes is the channel's valence edge less the insulator's, and that for electrons is the insulator's conduction edge less the channel's. By our own rule, the glass's valence edge passes over one filled level for every 20 anions, which in oxides usually puts it 0.2 to 0.7 eV under the highest, and with nitrogen can put it further. Its conduction edge passes over up to as many empty levels that are spread over fewer than ten atoms.", "run_times": ["r²SCAN and HSE06 on the channel's crystal (4 atoms): 11 s on 16 vCPUs (Intel Xeon).", "melt, quench and vibrations of the glass with PET-MAD, 6 runs (113 atoms): 2,261 to 6,283 s each on 4 vCPUs (AMD EPYC).", "r²SCAN relaxation of the glass in the DFT code, 6 runs (113 atoms): 131 to 214 s each on 16 vCPUs (AMD EPYC, Intel Xeon).", "levels of the glass in the DFT code, once with HSE06 and twice with dielectric-dependent PBE0, 6 runs (113 atoms): 205 to 274 s each on 16 vCPUs (Intel Xeon).", "melt and quench of the insulator on the channel with PET-MAD, 10 runs (295 atoms): 807 to 1,757 s each on 16 vCPUs (AMD EPYC, Intel Xeon).", "r²SCAN relaxation of the stack in the DFT code, 10 runs (385 atoms): 275 to 1,203 s each on 16 vCPUs (AMD EPYC, Intel Xeon)."]}